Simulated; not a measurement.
{"formula": "Ba3Se2S", "space_group": "P-3m1", "property": "dielectric response", "method": {"name": "r²SCAN perturbation theory for the field, and r²SCAN+rVV10 finite displacements for the vibrations, at 0 K", "program": "dft", "known_error": "In our tests against measurements, in r²SCAN, electronic permittivities of main-group and closed-shell compounds were typically 4% too high (65 crystals), and static ones under 20 were 4% off (85, mostly measured at room temperature)."}, "notes": ["The indices and the reflectance, at normal incidence, hold well below the gap and above the vibrations, and the polarisability is by Clausius and Mossotti's relation. A single permittivity is a mean over directions, and the single index and the reflectance follow from the mean electronic permittivity. The principal indices are listed lowest first, and the birefringence is their spread.", "Tensors have x along a and y in the plane of a and b, and a Born tensor is that of the atom at its site's listed position, with a row for each direction of the field. An element's sites are numbered in the structure's order.", "The listed frequencies are harmonic, at Γ and transverse, with each degenerate set given once. Stability away from Γ wasn't calculated.", "The remaining notes are on the crystal's structure and ground state.", "The gap in r²SCAN+rVV10 is typically 20 to 30% too narrow, by our tests."], "structure": {"cell": {"a": 4.621, "c": 11.323}, "sites": [["Ba", "1a", 0, 0, 0], ["Ba", "2d", "1/3", "2/3", 0.3405], ["Se", "2d", "1/3", "2/3", 0.8298], ["S", "1b", 0, 0, 0.5]], "relaxed_in": "r²SCAN+rVV10", "starting_structure": "a calculated one from the Open Quantum Materials Database"}, "values": {"static_permittivity": 12.2, "electronic_permittivity": 4.68, "ionic_permittivity": 7.48, "refractive_index": 2.16, "principal_refractive_indices": [2.161, 2.163, 2.163], "birefringence": 0.002, "reflectance_below_the_gap": 0.135, "electronic_polarisability_Å3_per_formula_unit": 27.5, "static_permittivity_tensor": [[12.2, 0, 0], [0, 12.2, 0], [0, 0, 12.1]], "electronic_permittivity_tensor": [[4.68, 0, 0], [0, 4.68, 0], [0, 0, 4.67]], "born_charges_e": [{"site": "Ba1", "mean": 2.51, "tensor": [[2.52, 0, 0], [0, 2.52, 0], [0, 0, 2.49]]}, {"site": "Ba2", "mean": 2.57, "tensor": [[2.56, 0, 0], [0, 2.56, 0], [0, 0, 2.58]]}, {"site": "Se", "mean": -2.5, "tensor": [[-2.51, 0, 0], [0, -2.51, 0], [0, 0, -2.49]]}, {"site": "S", "mean": -2.64, "tensor": [[-2.63, 0, 0], [0, -2.63, 0], [0, 0, -2.67]]}], "infrared_active_frequencies_cm-1": [66, 103, 113, 121, 157, 211], "permittivity_that_each_adds": [0.03, 0.36, 3.47, 1.94, 1.49, 0.19], "other_optical_frequencies_cm-1": [63, 98, 111, 162], "highest_polar_longitudinal_frequency_cm-1": 235}, "ground_state": {"method": "r²SCAN+rVV10", "program": "dft", "energy_above_hull_meV_per_atom": 4, "magnetic_order": "none"}, "notes_on_the_results": {"notes": ["Of the 7.48 that the ions add to the mean permittivity, 3.47 comes from the vibration at 113 cm⁻¹ (kinetic energy 69% Se and 31% Ba), 1.94 from that at 121 cm⁻¹ (47% Ba, 40% Se and 13% S) and 1.49 from that at 157 cm⁻¹ (91% S). The lowest vibration that adds 0.1 or more is at 103 cm⁻¹ (72% Ba and 25% Se), and adds 0.36. The polar vibrations' mean frequency, weighted by what each adds and taken over inverse squares, is 122 cm⁻¹.", "The lowest optical vibration's kinetic energy is 84% Ba and 16% Se, and the highest one's 79% S and 13% Ba.", "The structure's symmetry forbids piezoelectricity."]}, "run_times": {"this_property": ["r²SCAN+rVV10 finite-difference Γ-point phonons with their ground state (6 atoms, 72 k-points): 17 s on 16 vCPUs (AMD EPYC).", "r²SCAN DFPT permittivity and Born charges with their ground state (6 atoms, 72 k-points, further k-points of its own for the field's response): 31 s on 4 vCPUs (AMD EPYC).", "Together these used 6.6 vCPU-minutes."]}}